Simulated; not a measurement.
{"formula": "Ti2Mn3Sb2", "space_group": "R3m", "property": "magnetocrystalline anisotropy and orbital moments", "method": {"name": "r²SCAN with spin–orbit coupling, in the projected form, by second variation, summed by tetrahedra", "program": "dft", "known_error": "On 20 ferromagnetic metals in our tests, given their measured structures and orders, it had the measured easy direction for 16 and the anisotropy constant within a factor of two for 10, but another order can reverse its sign. r²SCAN has no unique form for spins that can tilt. On 60 random magnets with small cells, in the DFT code but with smearing, older PAW data and coarser k-meshes, the spin–orbit part in its multicollinear form, which we trust less, differed from the projected form's by a median of 21%, and had the other sign for 6. In the projected form, second variation came within 10% of self-consistent runs for 56 of the 58 of those that had both."}, "notes": ["The anisotropy is for 0 K, and includes the dipolar energy. We haven't tested the orbital moments against measurements.", "The remaining notes are on the crystal's structure and ground state.", "r²SCAN can give a metal moments that are too large, or that the real one lacks, and can choose the wrong order.", "r²SCAN's large moments on Mn made several metals' volumes over 5% too large in our tests."], "structure": {"cell": {"a": 4.455, "c": 21.492}, "sites": [["Ti", "3a", 0, 0, 0], ["Ti", "3a", 0, 0, 0.4951], ["Mn", "3a", 0, 0, 0.1266], ["Mn", "3a", 0, 0, 0.6197], ["Mn", "3a", 0, 0, 0.8741], ["Sb", "3a", 0, 0, 0.2552], ["Sb", "3a", 0, 0, 0.7448]], "relaxed_in": "r²SCAN", "starting_structure": "a calculated one from the Open Quantum Materials Database"}, "values": {"anisotropy_constant_MJ_per_m3": -0.066, "anisotropy_energy_meV_per_magnetic_atom": -0.01, "easy_plane_at_right_angles_to": "c", "direction_is_clear_of_the_k_point_error": true, "field_that_turns_it_out_of_the_plane_T": 0.26, "spin_magnetisation_T": 0.64, "orbital_moments_μB": {"spins along c": {"Ti1": -0.028, "Ti2": -0.009, "Mn1": 0.026, "Mn2": 0.024, "Mn3": 0.02, "Sb1": -0.002}, "spins along a": {"Ti1": -0.017, "Ti2": -0.01, "Mn1": 0.029, "Mn2": 0.022, "Mn3": 0.023, "Sb1": -0.002}}}, "ground_state": {"method": "r²SCAN", "program": "dft", "energy_above_hull_meV_per_atom": 90, "magnetic_order": "ferrimagnetic"}, "notes_on_the_results": {"notes": ["In the calculated order, spins are opposed in all of the Mn2–Ti2 pairs at 2.68 Å and in all of the Mn1–Ti2 pairs at 2.68 Å. An element's sites are numbered as they come in the structure. The real crystal's pattern can be another.", "Spin–orbit coupling is added to the collinear state by second variation. In r²SCAN the spin moments within atomic spheres are Ti1 −1.34, Ti2 −1.30, Mn1 3.31, Mn2 3.15, Mn3 3.53 μB. The magnetic atoms are taken to be those of Ti1, Ti2, Mn1, Mn2 and Mn3.", "The spins lie in the plane at right angles to c. Along c they cost 0.0102 meV per magnetic atom more, so K = −0.066 MJ/m³, to within about 0.018 from the k-points and how they are summed.", "In meV per magnetic atom, the energy along a less that along c is made of −0.0056 from spin–orbit coupling in second variation with smearing, +0.0050 from removing the smearing and −0.0097 from the dipolar fields between the atoms (without a sample's shape). Half the change in each element's spin–orbit energy is Ti +0.0006, Mn −0.0131, Sb +0.0062. That splits what two elements cause together equally between them, and would add up to the first part if second order were exact. The shares leave out what removing the smearing adds, so they are at best a rough guide to which element causes the anisotropy.", "Orbital moments are means over a site's atoms, projected on orthogonalised (Löwdin) atomic orbitals, in second variation, and positive where parallel to the atom's spin.", "As a magnet it has no easy axis, and so no magnetic hardness.", "The dipolar part is summed over the spin density of the run without spin–orbit coupling. It leaves out each atom's field on itself, taking an atom to be all the points that lie nearest to it. With touching spheres as the atoms, it would be −0.0099 meV per magnetic atom, in place of −0.0097.", "In its projected form, r²SCAN sees the spin density only along the direction that is being tested, so a tilt of the spins away from that direction has no exchange field.", "The finest k-mesh has 3,136 points. The directions' energies are summed on it by tetrahedra, which have no smearing but converge more slowly with the k-mesh. The density, the spin and orbital moments and the elements' shares have a Gaussian smearing of 0.1 eV. The PAW data and the cutoff, of 528 eV, are the defaults of the DFT code."]}, "run_times": {"this_property": ["r²SCAN single point (7 atoms, 392 k-points, spin-polarised): 66 s on 4 vCPUs (Intel Xeon).", "NumPy and SciPy, dipolar sum over the spin density: 6 s on 4 vCPUs (Intel Xeon).", "r²SCAN single point with force-theorem magnetic anisotropy, continued from the converged state, 2 runs (7 atoms, 392 k-points, spin-polarised): 2.0 min and 7.2 min (3,136-point k-mesh for the non-self-consistent bands) on 4 vCPUs (Intel Xeon).", "Together these used 42 vCPU-minutes."]}}